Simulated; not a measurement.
{"formula": "BiSbO4", "space_group": "C2/c", "property": "the optical frequencies, with the atoms that move in each", "method": {"name": "lattice dynamics at Γ, starting from the crystal as relaxed in HSE06+D3", "program": "our DFT code", "run_in": "HSE06+D3", "as_run": ["Our DFT code calculated the vibrations at Γ by perturbation theory in HSE06+D3, for the relaxed crystal. The force constants come from a coarser k-mesh than usual, and are corrected by the change that r²SCAN shows between the two."], "in_general": "The harmonic frequencies at the zone centre of the primitive cell are calculated in the ground state's own method and magnetic order, for a metal or an insulator. They leave out the longitudinal shift, anharmonicity and the rest of the zone, so they can't show that a crystal is stable. Against 15 or more crystals' measurements, r²SCAN's and HSE06's highest frequency was typically 2 or 3% off, more if soft. Our DFT code gives the force constants, or VASP the forces on displaced atoms, from which our own scripts take them. The scripts impose the crystal's symmetry and the acoustic sum rule, and find the modes."}, "notes": ["Our DFT code calculated the vibrations at Γ by perturbation theory in HSE06+D3, for the relaxed crystal. The force constants come from a coarser k-mesh than usual, and are corrected by the change that r²SCAN shows between the two."], "values": {"lowest_optical_vibration_at_Γ_in_cm⁻¹": 62, "highest_vibration_at_Γ_without_the_longitudinal_shift_in_cm⁻¹": 812}, "structure": {"cell": {"a": 11.931, "b": 4.869, "c": 5.422, "beta": 105.69}, "sites": [["Bi", "4e", 0, 0.2417, 0.25], ["Sb", "4c", 0.25, 0.25, 0], ["O", "8f", 0.096, 0.092, 0.9626], ["O", "8f", 0.1874, 0.4521, 0.6743]], "relaxed_in": "HSE06+D3", "starting_structure": "a measured one from the Crystallography Open Database"}, "notes_on_the_results": {"notes": ["Optical vibrations at Γ in cm⁻¹, each with the element that has the largest share of its kinetic energy: 62 (99% Bi), 79 (44% Bi), 127 (46% Sb), 146 (99% Bi), 146 (61% Bi), 161 (43% O), 171 (63% O), 207 (66% O), 217 (83% Sb), 235 (99% O), 265 (80% O), 266 (99% O), 272 (78% O), 281 (79% Sb), 294 (68% Sb), 330 (99% O), 347 (92% O), 386 (88% O), 411 (99% O), 423 (81% O), 438 (100% O), 440 (59% O), 467 (100% O), 487 (100% O), 535 (93% O), 601 (100% O), 628 (100% O), 652 (95% O), 666 (93% O), 697 (94% O), 734 (95% O), 758 (100% O), 812 (100% O). In a polar crystal these are the transverse frequencies.", "Each element's frequency in cm⁻¹, if one of its atoms moved in every primitive cell, all in step, with the other atoms held, as a root mean square over sites and directions: Bi 129, Sb 278 and O 493. The root mean square of all the frequencies at Γ, with the three acoustic ones as zero, is 421 cm⁻¹."]}, "run_times": {"this_calculation": ["Our DFT code, HSE06+D3 DFPT Γ-point phonons with their ground state (12 atoms, 30 k-points): 2.2 min on 16 vCPUs (AMD EPYC).", "Our DFT code, r²SCAN DFPT Γ-point phonons with their ground state, 2 runs (12 atoms): 8 s (30 k-points) and 41 s (60 k-points) on 16 vCPUs (AMD EPYC).", "Together these used 48 vCPU-minutes."]}}